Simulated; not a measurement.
{"formula": "Ba4LaMg5", "space_group": "P4/mmm", "property": "Bader charges", "method": {"name": "r²SCAN, with Bader's analysis of the density", "program": "our DFT code", "known_error": "In our tests on over 100 crystals, our DFT code's and VASP's mean charges of an element differed by 0.01 e in the median, and by about 0.3 e at most, in perchlorates, where our DFT code's match a calculation with all the electrons."}, "notes": ["Sites are numbered by element in the order of the structure's list, and are given only where an element's atoms differ by 0.05 e or more.", "A Bader charge is not an oxidation state: in a salt it's usually smaller, and in an alloy it also counts how the atoms share the space.", "Our own script averages the atoms' charges, and gives any maximum of the density on a bond between two like atoms of a non-metal or metalloid to those atoms."], "caution": "Some of these results are doubtful; see the notes after them.", "values": {"mean_charges_e": null}, "structure": {"cell": {"a": 4.259, "c": 21.866}, "sites": [["Ba", "2g", 0, 0, 0.1884], ["Ba", "2g", 0, 0, 0.3963], ["La", "1a", 0, 0, 0], ["Mg", "1d", 0.5, 0.5, 0.5], ["Mg", "2h", 0.5, 0.5, 0.0806], ["Mg", "2h", 0.5, 0.5, 0.2934]], "relaxed_in": "r²SCAN", "starting_structure": "a calculated one from the Alexandria database"}, "ground_state": {"method": "r²SCAN", "program": "our DFT code", "energy_above_hull_meV_per_atom": 33, "magnetic_order": "ferromagnetic", "kind_of_order_is_decided_in_this_method": false}, "notes_on_the_results": {"notes": ["A run for this analysis departs from the ground state's: a moment differs by 0.24 μB. So one of the two isn't converged, or they are in different states. For that reason its figures, which follow, don't count as the crystal's values.", "Bader charges, in e, as each element's mean: Ba +0.89, La +0.64 and Mg −0.84.", "Where an element's atoms differ, their charges by site are: Mg1 −0.88, Mg2 −0.76 and Mg3 −0.90.", "The atoms' regions have mean volumes, in Å³, of: Ba 36.2, La 35.7 and Mg 43.2.", "The remaining notes are on the crystal's structure and ground state.", "The magnetic order is undecided, since a rougher run with opposed spins, which are slight within the atomic spheres, ended near or below parallel spins and wasn't followed up. DFT often gives a metal weak moments that the real one lacks, so this one's may not be real."]}, "run_times": {"this_property": ["Our DFT code, r²SCAN single point with Bader charges, 2 runs (10 atoms, 256 k-points, spin-polarised): 20 to 41 s each on 16 vCPUs (AMD EPYC)."]}}